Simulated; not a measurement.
{"formula": "V3O5F", "space_group": "Pm", "property": "relaxed structure and formation energy", "method": {"name": "r²SCAN+U (U = 1 eV on V)", "program": "dft", "known_error": "On oxides and halides with a U in our tests, it missed measured formation enthalpies by 0.03 eV per atom and volumes by 1% on average. Its competing phases and elements may have used any of our builds. Put on one zero, their energies agreed within 0.13 meV per atom in nine of ten, but about one magnetic run in fifty ended in another state."}, "notes": ["A learned potential took the relaxation's first steps, and DFT finished it. No distortion of lower symmetry was looked for, except any that an order of spins or orbitals brings, so the crystal may be unstable against one.", "The hull is built from a list of measured and predicted phases of these elements, in the same method. Most of those were relaxed by a learned potential and then loosely by DFT, which in a few left the potential's cell as it was.", "The energies of the metals with a U, and of O₂, F₂ and Cl₂, each have a shift that is fitted to measured formation enthalpies.", "In our tests on fluorides of Cr and Co, the method favoured the metal's higher valence by about 0.2 eV per metal atom, which bears on the energy above the hull.", "A label such as V1 counts that element's sites, in the structure's order.", "The formation energy is relative to V's fitted energy, O₂'s fitted energy and F₂'s fitted energy.", "In our tests on oxides, the gap in r²SCAN with a U missed measured ones by 0.5 eV on average, and was about as often too wide as too narrow.", "r²SCAN+U can choose the wrong magnetic order, or give one to a crystal that really has none."], "caution": "Some of these results are doubtful; see the notes after them.", "structure": {"cell": {"a": 6.362, "b": 3.003, "c": 10.106, "beta": 108.27}, "sites": [["V", "1a", 0, 0, 0], ["V", "1a", 0.326, 0, 0.6525], ["V", "1a", 0.6417, 0, 0.3007], ["V", "1b", 0.1564, 0.5, 0.3266], ["V", "1b", 0.4567, 0.5, 0.9766], ["V", "1b", 0.8349, 0.5, 0.6733], ["O", "1a", 0.073, 0, 0.1976], ["O", "1a", 0.2079, 0, 0.4586], ["O", "1a", 0.4118, 0, 0.8479], ["O", "1a", 0.55, 0, 0.1202], ["O", "1a", 0.8731, 0, 0.7928], ["O", "1b", 0.1033, 0.5, 0.6563], ["O", "1b", 0.1799, 0.5, 0.9929], ["O", "1b", 0.4452, 0.5, 0.3243], ["O", "1b", 0.515, 0.5, 0.6511], ["O", "1b", 0.8413, 0.5, 0.3273], ["F", "1a", 0.7446, 0, 0.5274], ["F", "1b", 0.7803, 0.5, 0.9926]], "relaxed_in": "r²SCAN+U (U = 1 eV on V)", "before_relaxation": {"source": "a calculated one from the Materials Project", "space_group": "Pm", "cell": {"a": 6.443, "b": 2.905, "c": 10.247, "beta": 108.29}, "sites": [["V", "1a", 0, 0, 0], ["V", "1a", 0.303, 0, 0.651], ["V", "1a", 0.6308, 0, 0.3028], ["V", "1b", 0.1405, 0.5, 0.327], ["V", "1b", 0.4589, 0.5, 0.9788], ["V", "1b", 0.8124, 0.5, 0.6734], ["O", "1a", 0.0718, 0, 0.1877], ["O", "1a", 0.2081, 0, 0.4553], ["O", "1a", 0.4121, 0, 0.8528], ["O", "1a", 0.5448, 0, 0.1168], ["O", "1a", 0.8749, 0, 0.7967], ["O", "1b", 0.1018, 0.5, 0.6566], ["O", "1b", 0.1774, 0.5, 0.9903], ["O", "1b", 0.4427, 0.5, 0.3204], ["O", "1b", 0.5118, 0.5, 0.6542], ["O", "1b", 0.8383, 0.5, 0.3243], ["F", "1a", 0.7416, 0, 0.5246], ["F", "1b", 0.7779, 0.5, 0.9895]]}}, "values": {"formation_energy_eV_per_atom": -2.591, "energy_above_hull_meV_per_atom": 18, "band_gap_eV": 0.15, "gap_is_direct": false, "least_direct_gap_eV": 0.32, "density_g_per_cm3": 4.56, "volume_Å3_per_atom": 10.18, "magnetic_order": "ferromagnetic", "kind_of_order_is_decided_in_this_method": true, "net_moment_μB_per_formula_unit": 4.0, "dimensions_of_bonding": 3, "is_polar": true, "nearest_neighbours_Å": {"V–O": 1.73, "V–F": 2.01}, "neighbours": {"V1": "4 O (3 at 1.90 and 1 at 1.99 Å) and 2 F at 2.04 Å [VO₄F₂ octahedron, angles 80 to 104°]", "V2 and V4": "6 O at 1.84 to 2.07 Å [VO₆ octahedron, uneven bonds, angles 80 to 102°]", "V3": "5 O (1 at 1.73, 2 at 1.93 and 2 at 2.02 Å) and 1 F at 2.18 Å [VO₅F octahedron, uneven bonds, angles 79 to 102°]", "V5": "5 O (1 at 1.82, 2 at 1.95 and 2 at 2.04 Å) and 1 F at 2.01 Å [VO₅F octahedron, uneven bonds, angles 82 to 101°]", "V6": "4 O (1 at 1.77, 2 at 1.89 and 1 at 1.98 Å) and 2 F at 2.06 Å [VO₄F₂ octahedron, uneven bonds, angles 80 to 105°]", "O1, O2, O3, O5 and O9": "3 V at 1.87 to 1.99 Å", "O4": "3 V (1 at 1.73 and 2 at 2.04 Å)", "O6": "3 V (1 at 1.77 and 2 at 2.07 Å)", "O7": "3 V (1 at 1.82 and 2 at 1.90 Å)", "O8 and O10": "3 V at 1.84 to 2.02 Å", "F1": "3 V (2 at 2.06 and 1 at 2.18 Å)", "F2": "3 V (1 at 2.01 and 2 at 2.04 Å)"}, "shortest_distances_of_other_pairs_Å": {"V–V": 3.0}, "lowest_mixture_of_other_formulas": [{"formula": "V2O3F", "space_group": "Imma", "share_of_atoms": 0.667, "formation_energy_eV_per_atom": -2.67, "structure_is_from": "the Materials Project"}, {"formula": "VO2", "space_group": "P2_1/c", "share_of_atoms": 0.333, "formation_energy_eV_per_atom": -2.465, "structure_is_from": "our own calculations"}], "energy_above_that_mixture_meV_per_atom": 11}, "notes_on_the_results": {"notes": ["Through their 4 O and 2 F, V1 and V6 each share edges with 2 V, and corners with 8 V (V–O/F–V 127 to 133°). Through their 6 O, V2 and V4 each share edges with 2 V, and corners with 8 V (V–O–V 128 to 133°). Through their 5 O and 1 F, V3 and V5 each share edges with 2 V, and corners with 8 V (V–O/F–V 128 to 133°).", "The crystal lies 18 meV per atom above another structure of this formula, one from the Materials Project in space group Pmn2_1. That structure has a formation energy of −2.609 eV per atom and 10.2 Å³ per atom, and is listed with 18 atoms in its primitive cell. On its own mesh of k-points, that structure's gap is 0.3 eV in r²SCAN+U (a full calculation may find another magnetic order, and a gap that differs by about 1 eV).", "Occupations of the d shells' natural orbitals, out of 1 for each spin, with U = 1 eV on V: V1, majority 0.97, 0.88, 0.29, 0.24, 0.17 and minority 0.22, 0.19, 0.11, 0.08, 0.06; V2, majority 0.96, 0.41, 0.37, 0.28, 0.23 and minority 0.29, 0.25, 0.15, 0.14, 0.08; V3, majority 0.97, 0.35, 0.31, 0.30, 0.28 and minority 0.27 × 2, 0.17, 0.16, 0.08; V4, majority 0.97, 0.38, 0.31, 0.25, 0.24 and minority 0.29, 0.28, 0.16, 0.15, 0.09. Other sites are left out.", "The electrons with a U may settle in several states, and this is the lowest that a search found in this cell.", "The band gap is indirect, from a point near k = (0.5, 0.21, 0.01) to a point near k = (0.46, 0.5, −0.21). Both edges of the gap belong to the majority spin. The least direct gap within one spin lies at the zone-boundary point k = (0, 0.5, 0). Here k is in the reciprocal axes of the conventional cell."]}, "run_times": {"relaxation_and_ground_state": ["The learned potential PET-OMat, first guess at the structure, which DFT may not use (18 atoms): 14 s on 4 vCPUs (AMD EPYC).", "r²SCAN+U single point, 32 runs (18 atoms): from 12 s (24 k-points, spin-polarised, light settings) to 62 s (60 k-points, spin-polarised, light settings) on 4 vCPUs, summing to 19 min.", "r²SCAN+U single point, 32 runs (spin-polarised): from 10 s (36 atoms, 30 k-points, light settings) to 59 s (72 atoms, 24 k-points, light settings) on 16 vCPUs, summing to 11 min.", "r²SCAN+U search for the lowest filling of the orbitals, 2 runs (18 atoms, 18 k-points, spin-polarised, light settings): 30 s to 5.6 min each on 4 vCPUs (AMD EPYC).", "r²SCAN+U relaxation, 5 runs (spin-polarised): from 41 s (18 atoms, 120 k-points, 9 steps) to 2.0 min (36 atoms, 56 k-points, 9 steps) on 16 vCPUs (AMD EPYC), summing to 7.2 min.", "r²SCAN+U single point with band energies, 3 runs (18 atoms, 192 k-points, spin-polarised): from 22 s (bands at 35 k-points) to 52 s (bands at 205 k-points) on 16 vCPUs (AMD EPYC), summing to 1.8 min.", "Together these used 6.9 vCPU-hours."]}}